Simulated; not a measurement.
{"formula": "LaOBr", "space_group": "P4/nmm", "property": "the gap and the moments in a hybrid functional", "method": {"name": "a hybrid functional, starting from the crystal as relaxed in r²SCAN", "program": "dft", "settings": {"hybrid": "B3LYP"}, "run_in": "B3LYP", "as_run": ["The DFT code calculated the crystal as relaxed in r²SCAN, with no atom moved, in B3LYP, which has 20% exact exchange at every range, with parameters fitted to molecules."], "in_general": "Bands and any moments are made self-consistent in the hybrid from the ground state's magnetic order, with atoms held and without spin–orbit coupling. The less a crystal screens, the more exact exchange it needs. In our tests against 125 nonmagnetic solids' measured gaps, HSE06 was mostly nearer where PBE0 gave under 5 eV, which averaged 0.5 too wide. PBE0 was nearer above. Beyond 6.5 eV both fell short. The DFT code gives the levels and the moments, and our own scripts find the band edges among them."}, "notes": ["The DFT code calculated the crystal as relaxed in r²SCAN, with no atom moved, in B3LYP, which has 20% exact exchange at every range, with parameters fitted to molecules."], "structure": {"origin_choice": 2, "cell": {"a": 4.142, "c": 7.647}, "sites": [["La", "2c", 0.25, 0.25, 0.1572], ["O", "2a", 0.75, 0.25, 0], ["Br", "2c", 0.25, 0.25, 0.6427]], "relaxed_in": "r²SCAN", "starting_structure": "a measured one from the Crystallography Open Database"}, "values": {"band_gap_by_B3LYP_in_eV": 5.7}, "notes_on_the_results": {"notes": ["Band gap (B3LYP): 5.70 eV, direct, at Γ. r²SCAN's own gap is 4.29 eV, and direct."]}, "run_times": {"this_calculation": ["B3LYP single point with band energies (6 atoms, 75 k-points, bands at 2 k-points): 18 s on 16 vCPUs (Intel Xeon)."]}}